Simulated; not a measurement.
{"property": "core-level binding energies and their shifts (XPS)", "surface": "bare MgO(100)", "species": "SiH3(NSi2H6) (trisilylamine), after a reaction on the surface. 2 of its Si are each bonded to 1 O of the surface; its N is bonded to 1 Mg of the surface; 3 of its H are each bonded to 1 Mg of the surface. It has rearranged. Within the adsorbate 1 Si–H bond opened and 1 Si–H bond formed.", "structure_from": "r²SCAN+rVV10 in our DFT code relaxed it, after a search with a learned potential. That search was for the whole adsorbate and met this product on the way, so other products may lie lower, and the barrier to it wasn't calculated. In that functional it lies at -1.52 eV from the clean slab and the free adsorbate.", "series": ["Core levels of the products of the adsorption of the monoaminosilanes on bare MgO(100), changing the amino group", "Core levels of the products of the adsorption of SiH3(NSi2H6) on bare oxides, changing the oxide"], "slab": "The slab was cut from the bulk crystal, with 3 planes, of which the lowest is held. Its back is bare and relaxed. Here its cell has 48 Mg, 48 O, 3 Si, 9 H and N in all, on 1.41 nm², which makes 0.71 of the added species per nm².", "definition": "A binding energy is the energy that takes one electron out of that atom's core shell, with the other electrons relaxed and the nuclei held, as in the main line of an X-ray photoelectron spectrum (XPS). It counts from the clean face's vacuum level, with the substrate's own lines held where they are on the clean face, as spectra are aligned in practice. A measured spectrum counts from the sample's Fermi level, and so lies several eV lower, so it's the distances between the lines here, the substrate's included, that compare with one. A shift is this line less the other, so that a positive one is a higher binding energy. Its initial-state part is the change in the depth of the shell's Kohn–Sham level without a hole, and its final-state part is the rest, which is negative where the hole is better screened. Satellites, multiplets and vibrations are left out.", "method": "Plane-wave PAW DFT in VASP 6.6.1, in r²SCAN, HSE06 and PBEsol, all on that one structure, with a cutoff of 450 eV, real-space projectors, Gaussian smearing of 0.05 eV, the Γ point, and the Coulomb kernel cut off across the vacuum. The PAW files are Mg_GW, O, Si_GW, H and N_GW. Each energy is the difference of two self-consistent total energies, with and without the hole (ΔSCF). The hole is spherical and has no spin, and the rest of the core is frozen. The runs have no spin. The electron leaves the slab. Our own classical correction turns the thin slab, with a hole in every cell, into a thick solid with one hole. It treats the hole as a charge in a layered dielectric (after Komsa and Pasquarello, Phys. Rev. Lett. 110, 095505, 2013), whose permittivity is the slab's own answer to a field in r²SCAN. With a hole the bands' fillings are held, with few or no empty bands, so VASP's warnings of too few bands and of their order are expected. The energy is minimised until a step gains under 3 meV, or for at most 16 steps (twice, if those still gain over 30), in PBEsol from the ground state's orbitals, and then in each other functional from the last one's. That aims at the state which grows out of the ground state, though where the hole pulls an empty level down, electrons can drift into it. Charges are Bader's, from critic2, and count the hole's own. They're only a rough guide to a shift, since a hole makes its atom's basin swell, and the border between two atoms of one element moves easily. So a species' gain of Bader electrons overstates what the hole draws from the slab, most of all where its atom is bonded to the surface. A bond here is a distance within about 0.4 Å of the sum of two covalent radii. For H that is 0.3 Å, so a line's fragment may be named without an H that bridges to the surface.", "scale": "The calculation gives only differences, so each functional is made to match one measured line of each element, which no shift depends on: Si 2p3/2 at 107.1 eV in SiH4 gas (our estimate from the 107.3 eV that Ozaki et al., 2016 give for Si 2p, which we take for the doublet's centre); N 1s at 405.52 eV in NH3 gas (as given by Jana and Herbert, 2023); Mg 2p3/2 at 49.5 eV from the Fermi level in magnesium (as given by the X-Ray Data Booklet), with HSE06 made to match r²SCAN on MgCp2 gas instead; O 1s at 539.9 eV in H2O gas (as given by Ozaki et al., 2016). ", "known_errors": "Our lab check was on OH, water and small molecules on oxides, half of them on TiO₂. r²SCAN missed 14 measured shifts between two lines of one element in one sample by 0.30 eV on average, or 11% of their mean size (HSE06 by 0.31 eV and PBEsol by 0.29 eV), and by 1.1 at most, and had the right sign in 14 of the 14 of 0.2 eV or more. It missed 4 distances between lines of unlike elements by 0.34 eV on average, or 0.16% (HSE06 by 0.26 eV and PBEsol by 0.53 eV), and by 0.5 at most. That met our own marks. It had no case like this one, with such a species on this sort of substrate, so these values' errors may be larger. The scale of Mg is set in a metallic crystal, and carries over to other materials less well. On such scales r²SCAN's binding energies of gases were off from measurements by -0.1 to +0.1 eV for Sn, -1.2 to -0.3 eV for Ti, -1.1 to -0.3 eV for Cr, +0.3 to +0.4 eV for Fe and +0.2 to +0.9 eV for Co (at most 0.3%), and no other element was tested. A distance between such a line and another element's has that error too, and shifts between like compounds should be surer. On the molecules by which we chose the PAW files, r²SCAN's shifts differed on average from those of all-electron PySCF, whose whole core relaxes, by 0.18 eV for Si (7%; 6 molecules; 0.11 eV in the final-state part alone), 0.04 eV for N (1%; 8 molecules; 0.02 eV in the final-state part alone), 0.29 eV for Mg (12%; 4 molecules; 0.07 eV in the final-state part alone) and 0.03 eV for O (2%; 8 molecules; 0.05 eV in the final-state part alone). In tests on a few insulators and semiconductors, a line moved by 0.03 eV on average and 0.16 at most with the holes twice as far apart, at the same coverage (21 holes, in PBEsol); by 0.03 eV on average and 0.10 at most with a thicker slab (9 holes, in PBEsol); by 0.01 eV on average and 0.08 at most with a finer k-mesh (15 holes, in PBEsol); by 0.03 eV on average and 0.13 at most with a cutoff of 600 eV and exact projectors (9 holes, in r²SCAN). Between our thin slabs of one compound, the distance of the substrate's own lines from each other varies by up to about 0.4 eV (0.7 in SrTiO₃). No shift of a surface species from a free molecule was checked against measurements, and such a one also has the error of the face's vacuum level. The lines are for this coverage, and include the field of the species in the other cells. In three PBEsol tests outside metals, a quarter of the coverage moved a line by 0.14 to 0.37 eV, or 14 to 27% of the species' change to the vacuum level. A line also depends on its structure: bonds 0.02 Å shorter moved one molecule's Hf 4f by 0.22 eV.", "substrate": {"about": "Its own lines are of a hole on one atom near the clean slab's middle, which is only 2 Å under its outermost atoms, moved by their initial-state shifts to the mean of that element's atoms there.", "binding_energy_eV": {"Mg 2p3/2": {"r²SCAN": 53.14, "HSE06": 53.14, "PBEsol": 53.01}, "O 1s": {"r²SCAN": 533.87, "HSE06": 533.69, "PBEsol": 534.04}}, "electronic_permittivity_in_the_slab's_middle_in_r²SCAN": 3.1, "change_of_the_vacuum_level_from_the_clean_face's_in_r²SCAN_eV": 1.01}, "lines": [{"line": "Si 2p3/2", "atom": "Si1", "which_is": "Si in H9NSi3, bonded to 2 H and N, and to O of the surface", "atoms_like_it_with_itself": 1, "bond_lengths_ang": {"H": [1.48, 1.51], "N": [1.7], "surface O": [1.68]}, "height_over_the_clean_face's_outermost_heavy_atom_ang": 1.9, "binding_energy_eV": {"r²SCAN": 105.69, "HSE06": 105.68, "PBEsol": 105.6}, "shifts": [{"from": "free SiH3(NSi2H6)'s Si bonded to 3 H and N", "eV": {"r²SCAN": -1.47, "HSE06": -1.48, "PBEsol": -1.51}, "initial-state_part_in_r²SCAN_eV": -0.35, "final-state_part_in_r²SCAN_eV": -1.12}], "in_r²SCAN": {"bader_charge_without_and_with_the_hole_e": [2.88, 2.47], "species'_gain_of_bader_electrons_with_the_hole": 0.3, "correction_for_the_hole's_images_already_included_eV": 2.14}}, {"line": "N 1s", "atom": "N2", "which_is": "N in H9NSi3, bonded to 3 Si, and to Mg of the surface", "atoms_like_it_with_itself": 1, "bond_lengths_ang": {"Si": [1.7, 1.72, 1.97], "surface Mg": [2.15]}, "height_over_the_clean_face's_outermost_heavy_atom_ang": 2.1, "binding_energy_eV": {"r²SCAN": 401.32, "HSE06": 401.32, "PBEsol": 401.52}, "shifts": [{"from": "free SiH3(NSi2H6)'s N bonded to 3 Si", "eV": {"r²SCAN": -2.55, "HSE06": -2.56, "PBEsol": -2.49}, "initial-state_part_in_r²SCAN_eV": -1.41, "final-state_part_in_r²SCAN_eV": -1.14}], "in_r²SCAN": {"bader_charge_without_and_with_the_hole_e": [-2.3, -1.73], "species'_gain_of_bader_electrons_with_the_hole": 0.17, "correction_for_the_hole's_images_already_included_eV": 2.18}}, {"line": "Si 2p3/2", "atom": "Si3", "which_is": "Si in H9NSi3, bonded to 4 H and N, and to O of the surface", "atoms_like_it_with_itself": 1, "bond_lengths_ang": {"H": [1.51, 1.57, 1.57, 1.61], "N": [1.97], "surface O": [1.93]}, "height_over_the_clean_face's_outermost_heavy_atom_ang": 2.0, "binding_energy_eV": {"r²SCAN": 104.5, "HSE06": 104.53, "PBEsol": 104.46}, "shifts": [{"from": "free SiH3(NSi2H6)'s Si bonded to 3 H and N", "eV": {"r²SCAN": -2.65, "HSE06": -2.63, "PBEsol": -2.64}, "initial-state_part_in_r²SCAN_eV": -1.21, "final-state_part_in_r²SCAN_eV": -1.44}], "in_r²SCAN": {"bader_charge_without_and_with_the_hole_e": [2.83, 2.1], "species'_gain_of_bader_electrons_with_the_hole": 0.29, "correction_for_the_hole's_images_already_included_eV": 2.15}}, {"line": "Si 2p3/2", "atom": "Si4", "which_is": "Si in H9NSi3, bonded to 3 H and N", "atoms_like_it_with_itself": 1, "bond_lengths_ang": {"H": [1.48, 1.49, 1.5], "N": [1.72]}, "height_over_the_clean_face's_outermost_heavy_atom_ang": 3.1, "binding_energy_eV": {"r²SCAN": 105.09, "HSE06": 105.08, "PBEsol": 105.06}, "shifts": [{"from": "free SiH3(NSi2H6)'s Si bonded to 3 H and N", "eV": {"r²SCAN": -2.07, "HSE06": -2.07, "PBEsol": -2.05}, "initial-state_part_in_r²SCAN_eV": -1.05, "final-state_part_in_r²SCAN_eV": -1.02}], "in_r²SCAN": {"bader_charge_without_and_with_the_hole_e": [2.74, 2.1], "species'_gain_of_bader_electrons_with_the_hole": 0.15, "correction_for_the_hole's_images_already_included_eV": 2.28}}, {"line": "Mg 2p3/2", "atom": "Mg5", "which_is": "surface Mg bonded to 5 O, and to N of the species", "atoms_like_it_with_itself": 1, "bond_lengths_ang": {"O": [1.98, 2.06, 2.08, 2.13, 2.4], "species N": [2.15]}, "height_over_the_clean_face's_outermost_heavy_atom_ang": 0.0, "binding_energy_eV": {"r²SCAN": 53.48, "HSE06": 53.49, "PBEsol": 53.33}, "shifts": [{"from": "the substrate's own line", "eV": {"r²SCAN": 0.34, "HSE06": 0.34, "PBEsol": 0.33}, "initial-state_part_in_r²SCAN_eV": 0.28, "final-state_part_in_r²SCAN_eV": 0.06}], "in_r²SCAN": {"bader_charge_without_and_with_the_hole_e": [1.66, 2.27], "correction_for_the_hole's_images_already_included_eV": 1.98}}, {"line": "O 1s", "atom": "O6", "which_is": "surface O bonded to 5 Mg, and to Si of the species", "atoms_like_it_with_itself": 1, "bond_lengths_ang": {"Mg": [2.13, 2.16, 2.18, 2.2, 2.22], "species Si": [1.93]}, "height_over_the_clean_face's_outermost_heavy_atom_ang": 0.1, "binding_energy_eV": {"r²SCAN": 534.22, "HSE06": 534.05, "PBEsol": 534.37}, "shifts": [{"from": "the substrate's own line", "eV": {"r²SCAN": 0.35, "HSE06": 0.35, "PBEsol": 0.33}, "initial-state_part_in_r²SCAN_eV": 0.56, "final-state_part_in_r²SCAN_eV": -0.21}], "in_r²SCAN": {"bader_charge_without_and_with_the_hole_e": [-1.67, -0.97], "correction_for_the_hole's_images_already_included_eV": 2.0}}, {"line": "Mg 2p3/2", "atom": "Mg7", "which_is": "surface Mg bonded to H and 5 O", "atoms_like_it_with_itself": 3, "bond_lengths_ang": {"H": [2.0], "O": [2.05, 2.1, 2.13, 2.17, 2.2]}, "height_over_the_clean_face's_outermost_heavy_atom_ang": 0.1, "binding_energy_eV": {"r²SCAN": 53.56, "HSE06": 53.6, "PBEsol": 53.41}, "shifts": [{"from": "the substrate's own line", "eV": {"r²SCAN": 0.42, "HSE06": 0.45, "PBEsol": 0.4}, "initial-state_part_in_r²SCAN_eV": 0.32, "final-state_part_in_r²SCAN_eV": 0.1}], "in_r²SCAN": {"bader_charge_without_and_with_the_hole_e": [1.67, 2.24], "range_of_the_like_atoms'_initial-state_shifts_from_this_one_eV": [-0.1, 0.17], "correction_for_the_hole's_images_already_included_eV": 1.96}}, {"line": "O 1s", "atom": "O8", "which_is": "surface O bonded to 4 Mg, and to Si of the species", "atoms_like_it_with_itself": 1, "bond_lengths_ang": {"Mg": [2.14, 2.25, 2.26, 2.4], "species Si": [1.68]}, "height_over_the_clean_face's_outermost_heavy_atom_ang": 0.3, "binding_energy_eV": {"r²SCAN": 535.76, "HSE06": 535.6, "PBEsol": 535.81}, "shifts": [{"from": "the substrate's own line", "eV": {"r²SCAN": 1.89, "HSE06": 1.9, "PBEsol": 1.77}, "initial-state_part_in_r²SCAN_eV": 1.87, "final-state_part_in_r²SCAN_eV": 0.02}], "in_r²SCAN": {"bader_charge_without_and_with_the_hole_e": [-1.69, -0.98], "correction_for_the_hole's_images_already_included_eV": 2.03}}], "agreement_of_the_functionals": {"shifts_whose_sign_they_agree_on": 8, "shifts_whose_sign_they_disagree_on": 0, "their_mean_span": "0.05 eV, or 3% of the shifts' mean size"}, "clean_face's_top_atoms'_binding_energies_in_r²SCAN_eV": ["O bonded to 5 Mg, 0.0 Å deep: 533.71", "Mg bonded to 5 O, 0.0 Å deep: 53.87"], "structure": {"about": "In Å, with z along the outward normal. The atoms with lines are numbered, and the rest of the species and the slab's nearest atoms follow.", "cell_ang": [[11.866, 0.0, 0.0], [0.0, 11.866, 0.0], [0.0, 0.0, 19.0]], "atoms": ["Si1 0.00 0.00 0.00", "N2 -0.85 -1.46 0.16", "Si3 0.42 -2.97 0.08", "Si4 -2.25 -1.63 1.15", "Mg5 -1.30 -1.53 -1.94", "O6 0.34 -2.89 -1.84", "Mg7 -1.17 -4.48 -1.87", "O8 0.42 0.11 -1.62", "H 0.54 -3.00 1.59", "H 1.52 -4.08 -0.05", "H -0.76 -4.00 0.02", "H 1.55 -1.82 -0.03", "H -0.97 1.15 0.18", "H 1.15 0.33 0.88", "H -2.31 -2.97 1.77", "H -2.30 -0.59 2.21", "H -3.53 -1.46 0.38", "Mg 1.89 -4.48 -1.89", "Mg 1.99 -1.50 -1.89", "O -2.67 -2.97 -1.99", "O -2.63 -5.92 -1.95", "O -2.61 0.06 -1.99", "O -1.10 -1.44 -4.01", "O 0.35 -5.93 -1.99", "Mg 1.92 1.59 -1.97", "O -1.12 -4.41 -4.04", "Mg 0.36 -2.94 -4.03", "Mg -1.21 1.62 -1.96", "Mg -4.12 -1.46 -1.95", "Mg 0.36 0.03 -4.11", "Mg -2.63 -2.96 -4.06", "Mg -1.13 -7.37 -1.98", "O 0.36 2.99 -1.95", "O 3.38 -2.95 -2.00", "Mg -2.62 0.03 -4.05", "Mg -4.11 -4.43 -1.98", "O 3.34 0.05 -1.95", "Mg -2.61 -5.90 -4.06", "O 1.81 -1.43 -4.00", "Mg 0.35 -5.89 -4.05", "O 1.83 -4.41 -4.04"]}, "run_times": ["the ground state of a slab in VASP, in PBEsol and then r²SCAN and then HSE06, with its answer to a field (109 atoms): 530 s on 16 vCPUs (AMD EPYC).", "a core hole of a slab in VASP, in PBEsol and then r²SCAN and then HSE06, 8 runs (109 atoms): 263 to 478 s each on 16 vCPUs (AMD EPYC, Intel Xeon)."]}